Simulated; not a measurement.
{"formula": "BaAl4O7", "space_group": "Pmn2_1", "property": "point defect", "of": {"defect": "interstitial Al"}, "method": {"name": "HSE06 supercell at one k-point, with the atoms held where r²SCAN left them after a search in PBEsol, and corrected for its size", "program": "VASP 6.6.1, with our DFT code for the band gap and the permittivities, and pydefect 0.10.1 for the correction"}, "notes": ["Charges from +3 to +1 were calculated, in a supercell of 96 atoms whose images lie 10.3 Å apart. There, at one mean-value k-point, away from Γ, VASP relaxed nine defect structures with PBEsol, and then, with r²SCAN, the best at each charge that the defect held. A relaxation stops, often at its first step in the second functional, once it is predicted to gain under 4 meV more in the first or 8 meV in the second, and that gain is counted. One that runs out of steps may have up to 50 meV left. The size correction (after Kumagai and Oba) uses a static permittivity of 9.0 to 12.8 by axis.", "Each charge's spin was chosen at a k-point that splits degenerate levels, and in PBEsol unless another came close there, so a higher one may be the true one. Only its likeliest places were calculated, so a lower one may have been missed. Only the nearest neighbours are listed, so longer bonds may be left out.", "The remaining notes are on the crystal's structure and ground state.", "The gap in r²SCAN is typically 20 to 30% too narrow, by our tests."], "caution": "Some of these results are doubtful; see the notes after them.", "structure": {"cell": {"a": 12.823, "b": 5.151, "c": 4.902}, "sites": [["Ba", "2a", 0, 0.1774, 0], ["Al", "4b", 0.1188, 0.6794, 0.4802], ["Al", "4b", 0.2495, 0.1781, 0.4708], ["O", "2a", 0, 0.7966, 0.3668], ["O", "4b", 0.1324, 0.735, 0.8288], ["O", "4b", 0.1365, 0.3515, 0.4076], ["O", "4b", 0.2232, 0.8641, 0.3259]], "relaxed_in": "r²SCAN", "starting_structure": "a calculated one from the Alexandria database"}, "values": {"host_band_gap_eV": 6.06, "stable_charges": [3, 2, 1, 0], "further_charges_may_be_stable": true, "transition_levels": [{"charges": "+3/+2", "above_valence_band_eV": 2.78, "below_conduction_band_eV": 3.28}, {"charges": "+2/+1", "above_valence_band_eV": 4.18, "below_conduction_band_eV": 1.88}, {"charges": "+1/0", "above_valence_band_eV": 6.01, "below_conduction_band_eV": 0.05, "kind": "shallow donor"}]}, "ground_state": {"method": "r²SCAN", "program": "our DFT code", "energy_above_hull_meV_per_atom": 38, "magnetic_order": "none"}, "notes_on_the_results": {"notes": ["VASP then ran HSE06 on three of the defect's structures and on the perfect cell, with the atoms held. Those are the states that were stable in r²SCAN or might become so, and the hybrid hasn't tested any other charge. The valence-band top is the perfect cell's highest level, moved by r²SCAN's step from its k-point to the true top, and the gap of 6.1 eV is HSE06's by our DFT code.", "As the Fermi level rises through the gap, the defect's charge goes from +3 to +2, then +1, then 0. (+3/+2) lies 2.78 eV above the valence-band top and 3.28 eV below the conduction-band bottom. (+2/+1) lies 4.18 eV above the valence-band top and 1.88 eV below the conduction-band bottom. (+1/0) is shallow: no supercell had that charge, and a hydrogen-like model with a calculated band mass of 0.42 free-electron masses binds it by roughly 0.051 eV. No negative state was found to be stable in the gap.", "Counting from the valence-band top, the study from r²SCAN's energies, in the same gap, has (+3/+2) at 2.77 eV; (+2/+1) at 4.33 eV; (+1/0) shallow, about 0.051 eV from the conduction-band bottom by a hydrogen-like model.", "At a charge of +3, it has 4 O at 1.70 to 1.89 Å, and one O atom has moved 1.5 Å towards it. At a charge of +2, with one unpaired electron and 68% of the atoms' spin on one Al and one Ba, it has 3 O at 1.81 Å, and one Ba atom has moved 1.1 Å away from it. At a charge of +1, it has 3 O at 1.86 to 1.91 Å, and one Ba atom has moved 1.2 Å away from it.", "No run was made at a charge of 0, so a deeper state there isn't ruled out. No run was made at a negative charge, since the search stops where PBEsol shows no level of the defect's own for more electrons, so such a state isn't ruled out. No search was made for a distortion that traps its electron on the host's atoms, and one so light is taken to stay free.", "A shallow level's depth isn't the hybrid's own, since the model takes its mass and permittivity from the study in r²SCAN. HSE06 often makes so wide a gap too narrow, by a few tenths of an eV or, in the widest, by over 2 eV, so levels may lie further from one edge or both than is given, and one just inside the true gap may be missed.", "The remaining notes are on the crystal's structure and ground state.", "Another structure of this formula, one built by analogy with a form of SrAl₄O₇, in space group C2/c, lies 21 meV per atom below the crystal."], "on_the_method": {"known_error": "This sort of defect wasn't checked systematically, but donors' levels deeper than 0.1 eV were 0.3 eV from measured ones on average, and anion vacancies' 0.5 eV."}}, "run_times": {"this_property": ["Our DFT code, r²SCAN single point (24 atoms, 32 k-points): 23 s on 4 vCPUs (AMD EPYC).", "Our DFT code, HSE06 single point (24 atoms, 18 k-points): 61 s on 16 vCPUs (AMD EPYC).", "Our DFT code, r²SCAN single point with band energies (24 atoms, 64 k-points, bands at 4 k-points): 34 s on 4 vCPUs (AMD EPYC).", "Our DFT code, r²SCAN DFPT Γ-point phonons, permittivity and Born charges with their ground state (24 atoms, 32 k-points, further k-points of its own for the field's response): 64 s on 16 vCPUs (AMD EPYC).", "pydefect, finite-size charge corrections, 15 runs: 2 to 3 s each on 4 vCPUs, summing to 43 s.", "Its runs, timed or not, include those on the perfect crystal, and the semilocal search for the defect's structures."]}}